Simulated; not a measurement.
{"material": "amorphous Ge₀.₉Ti₀.₁O₂ on GaN", "family": "amorphous insulators on GaN and silicon carbide", "design": {"channel": "GaN", "host": "Ge", "guest": "Ti", "share": 0.1, "nitrogen": 0}, "what": "one cell of amorphous Ge₀.₉Ti₀.₁O₂", "formula": "Ti4Ge34O76", "method": "Quenched from the melt with the learned potential PET-MAD, which also gave the vibrations, and relaxed with its cell in r²SCAN (our DFT code). The gap with vibrations is from one snapshot, so its difference from the gap at rest is noisy. A gap is at Γ. It passes over one filled level for every 20 anions, and up to as many empty ones that are spread over fewer than ten atoms. The optical permittivity is from r²SCAN in VASP.", "check_against_measurements": {"summary": "Barriers for holes were compared with 18 photoemission values from three groups, mostly of simple oxides on GaN. A change of insulator within one group's values was 0.63 eV off, against 1.03 eV for predicting no change, but among the metal oxides alone it was hardly better than predicting no change. Barriers for electrons failed the same check (1.6 eV off, no better than no change), and oxynitrides, the interface's own dipole and the other properties are unchecked.", "properties": {"barrier for holes": {"bar": "missed, with an error in a change of 0.63 eV, where 0.5 was allowed and predicting no change gives 1.03", "least_change_taken_as_resolved": "0.65 eV"}}, "failed": {"barrier for electrons": "an error in a change of 1.63 eV, against a bar of 0.50 and 1.60 for predicting no change"}}, "known_limit": "Against 12 measured cases on GaN and SiC, ten of this method's conduction edges were within about 0.8 eV, as often high as low. MgO's was about 3 eV too low, and that of an oxide of Al and Ti 1.5 eV too high. So a change in the barrier for electrons between insulators was no better than predicting none.", "caveats": ["By our own rule, a cell is partly crystallised if its cations' strongest Bragg peak is over half a perfect crystal's. Glassy ones have 0.15 to 0.4 of it, and some lie between.", "The hybrid's gaps of these glasses can miss those of real films by about 2 eV either way. Silica's is 9.9 eV against a measured 8.9 (Afanas'ev and Stesmans, 2000), and MgO's barriers on GaN are 2.3 eV for holes and 0.1 for electrons, against a measured 1.2 and 2.8 (Supardan and colleagues, 2019)."], "quench_ps": 15.0, "partly_crystallised": false, "density_g_cm3": 3.313, "optical_permittivity_zz": 2.585, "gap_ev": {"r2scan": 3.779, "hse06": 4.952, "dielectric_dependent_pbe0": 7.161, "dielectric_dependent_pbe0_with_vibrations": 6.982}, "cations": {"Ge": {"anions_around": 4.059, "median_bond_angstrom": 1.75}, "Ti": {"anions_around": 4.5, "median_bond_angstrom": 1.828}}, "largest_force_left_ev_angstrom": 0.05, "structure_from_learned_potential": {"lattice_angstrom": [[12.342, 0.0, 0.0], [0.0, 12.342, 0.0], [0.0, 0.0, 12.342]], "sites_fractional": [["O", 0.3716, 0.9472, 0.4501], ["O", 0.7188, 0.9778, 0.4252], ["O", 0.0149, 0.7105, 0.0525], ["Ge", 0.9362, 0.3011, 0.7754], ["O", 0.4296, 0.9392, 0.1137], ["Ti", 0.0847, 0.0446, 0.4989], ["Ge", 0.6266, 0.433, 0.9466], ["O", 0.2857, 0.0547, 0.2709], ["O", 0.7295, 0.2198, 0.2852], ["O", 0.8562, 0.8578, 0.9802], ["O", 0.1012, 0.6407, 0.4055], ["O", 0.7157, 0.8373, 0.8143], ["O", 0.8721, 0.3404, 0.5027], ["O", 0.8345, 0.8223, 0.198], ["O", 0.9404, 0.2812, 0.2861], ["Ge", 0.586, 0.6453, 0.095], ["Ge", 0.7102, 0.553, 0.7429], ["Ti", 0.1602, 0.6831, 0.0341], ["O", 0.6744, 0.7025, 0.9987], ["Ge", 0.1963, 0.4071, 0.5956], ["O", 0.2106, 0.397, 0.9114], ["Ge", 0.2436, 0.0257, 0.7135], ["Ge", 0.4791, 0.4799, 0.7533], ["Ge", 0.2743, 0.9369, 0.3486], ["O", 0.0607, 0.3984, 0.1058], ["O", 0.9016, 0.3152, 0.91], ["O", 0.2561, 0.794, 0.0486], ["O", 0.7358, 0.4682, 0.6299], ["Ge", 0.5698, 0.9496, 0.1292], ["O", 0.4844, 0.7299, 0.3608], ["O", 0.1564, 0.2171, 0.9684], ["O", 0.3529, 0.5423, 0.7679], ["Ge", 0.2196, 0.1773, 0.2892], ["O", 0.8069, 0.6518, 0.7168], ["O", 0.5466, 0.0215, 0.5809], ["O", 0.8426, 0.2201, 0.7027], ["Ge", 0.0541, 0.867, 0.682], ["O", 0.1196, 0.1739, 0.3947], ["Ge", 0.4347, 0.7012, 0.49], ["O", 0.1495, 0.5425, 0.6095], ["O", 0.3121, 0.2736, 0.3291], ["Ge", 0.1672, 0.6599, 0.532], ["O", 0.1063, 0.7619, 0.6055], ["O", 0.1432, 0.9449, 0.4054], ["O", 0.5822, 0.5099, 0.0566], ["Ge", 0.3173, 0.5013, 0.1188], ["Ge", 0.8711, 0.4562, 0.5914], ["Ge", 0.719, 0.8297, 0.9554], ["Ge", 0.9582, 0.4072, 0.2015], ["O", 0.9533, 0.159, 0.4918], ["O", 0.0583, 0.2353, 0.7698], ["O", 0.9126, 0.8692, 0.4041], ["Ge", 0.8165, 0.7925, 0.7265], ["O", 0.5736, 0.5873, 0.743], ["Ge", 0.6147, 0.7507, 0.3101], ["Ge", 0.8522, 0.1784, 0.2299], ["O", 0.1945, 0.0729, 0.5861], ["O", 0.1497, 0.931, 0.7645], ["O", 0.268, 0.1345, 0.7956], ["O", 0.087, 0.3232, 0.5579], ["O", 0.8546, 0.1804, 0.0886], ["O", 0.2041, 0.5863, 0.1354], ["O", 0.1799, 0.6245, 0.9017], ["O", 0.7074, 0.1766, 0.5322], ["Ge", 0.8195, 0.3029, 0.0224], ["Ge", 0.1639, 0.3024, 0.0772], ["O", 0.648, 0.6456, 0.2222], ["O", 0.8933, 0.0572, 0.2858], ["O", 0.1382, 0.2065, 0.1809], ["O", 0.5467, 0.1199, 0.3741], ["O", 0.4804, 0.5758, 0.5313], ["Ti", 0.4216, 0.3585, 0.2828], ["O", 0.6284, 0.9246, 0.0034], ["Ge", 0.3627, 0.8164, 0.1376], ["O", 0.9226, 0.5538, 0.5044], ["Ge", 0.9158, 0.9184, 0.2709], ["O", 0.2995, 0.4266, 0.4991], ["O", 0.4879, 0.7985, 0.5787], ["Ti", 0.1913, 0.2598, 0.8269], ["O", 0.2875, 0.3607, 0.123], ["O", 0.7098, 0.749, 0.4153], ["O", 0.5169, 0.278, 0.2065], ["O", 0.0688, 0.408, 0.3674], ["O", 0.6128, 0.8746, 0.2409], ["Ge", 0.008, 0.5375, 0.3905], ["O", 0.7325, 0.4905, 0.8686], ["O", 0.6817, 0.3108, 0.9927], ["Ge", 0.2742, 0.5187, 0.8841], ["O", 0.3613, 0.9513, 0.6892], ["Ge", 0.5985, 0.1745, 0.2535], ["O", 0.5168, 0.3995, 0.864], ["O", 0.4038, 0.4983, 0.2296], ["O", 0.0041, 0.9664, 0.5928], ["O", 0.4978, 0.382, 0.4069], ["O", 0.9413, 0.4296, 0.7119], ["Ge", 0.7834, 0.8588, 0.4654], ["Ge", 0.8381, 0.2108, 0.5625], ["Ge", 0.6284, 0.0717, 0.4787], ["Ge", 0.4391, 0.4409, 0.5196], ["O", 0.9494, 0.8209, 0.7647], ["Ge", 0.9332, 0.8164, 0.0909], ["O", 0.2936, 0.7083, 0.4919], ["O", 0.2441, 0.3492, 0.7118], ["O", 0.2988, 0.825, 0.2655], ["O", 0.0176, 0.9063, 0.1697], ["O", 0.7894, 0.8565, 0.6043], ["O", 0.8399, 0.4019, 0.1221], ["O", 0.9372, 0.5328, 0.2672], ["Ge", 0.4374, 0.9309, 0.5736], ["O", 0.4612, 0.7136, 0.1137], ["O", 0.3681, 0.5379, 0.9919], ["Ge", 0.0266, 0.2838, 0.433], ["O", 0.612, 0.0816, 0.1493], ["O", 0.4833, 0.39, 0.6437]]}, "structure_after_r2scan": {"lattice_angstrom": [[12.465, -0.09, 0.36], [-0.09, 12.454, -0.021], [0.36, -0.021, 12.529]], "sites_fractional": [["O", 0.3809, 0.958, 0.4409], ["O", 0.715, 0.9801, 0.4167], ["O", 0.0144, 0.6925, 0.0816], ["Ge", 0.9342, 0.3014, 0.7723], ["O", 0.4489, 0.9163, 0.0821], ["Ti", 0.0906, 0.0437, 0.4881], ["Ge", 0.6254, 0.4389, 0.9483], ["O", 0.3012, 0.0665, 0.2654], ["O", 0.7302, 0.2091, 0.2825], ["O", 0.8583, 0.8011, 0.9762], ["O", 0.1138, 0.6236, 0.401], ["O", 0.7184, 0.8538, 0.8197], ["O", 0.8781, 0.3375, 0.5079], ["O", 0.8213, 0.8276, 0.196], ["O", 0.9375, 0.2838, 0.2653], ["Ge", 0.5759, 0.6482, 0.0924], ["Ge", 0.7097, 0.5597, 0.7446], ["Ti", 0.1596, 0.6715, 0.0572], ["O", 0.6359, 0.7152, 0.9808], ["Ge", 0.1955, 0.41, 0.6089], ["O", 0.2173, 0.3838, 0.9275], ["Ge", 0.2346, 0.0259, 0.6999], ["Ge", 0.4809, 0.4821, 0.7616], ["Ge", 0.2891, 0.9494, 0.3419], ["O", 0.0662, 0.3967, 0.0975], ["O", 0.8921, 0.3267, 0.9026], ["O", 0.2541, 0.7854, 0.0603], ["O", 0.7413, 0.4718, 0.6364], ["Ge", 0.5737, 0.9482, 0.1327], ["O", 0.4874, 0.7022, 0.3636], ["O", 0.1524, 0.209, 0.9694], ["O", 0.3548, 0.5388, 0.7854], ["Ge", 0.2311, 0.187, 0.2805], ["O", 0.7991, 0.6642, 0.715], ["O", 0.5463, 0.0221, 0.5785], ["O", 0.8465, 0.2173, 0.702], ["Ge", 0.0463, 0.8661, 0.6646], ["O", 0.1306, 0.1758, 0.3911], ["Ge", 0.4273, 0.7005, 0.4923], ["O", 0.1511, 0.544, 0.6103], ["O", 0.3205, 0.2799, 0.3294], ["Ge", 0.1633, 0.6565, 0.5269], ["O", 0.0843, 0.7524, 0.5926], ["O", 0.1558, 0.9485, 0.3966], ["O", 0.5821, 0.5125, 0.0609], ["Ge", 0.321, 0.4966, 0.1307], ["Ge", 0.8745, 0.4538, 0.5925], ["Ge", 0.7223, 0.8255, 0.9566], ["Ge", 0.9567, 0.4044, 0.188], ["O", 0.962, 0.1601, 0.4927], ["O", 0.0526, 0.2337, 0.7778], ["O", 0.9054, 0.8778, 0.3912], ["Ge", 0.8063, 0.8038, 0.7186], ["O", 0.5739, 0.5891, 0.7433], ["Ge", 0.6094, 0.7531, 0.3074], ["Ge", 0.8535, 0.1821, 0.2173], ["O", 0.1927, 0.0745, 0.5762], ["O", 0.1407, 0.9267, 0.7441], ["O", 0.255, 0.1329, 0.7828], ["O", 0.096, 0.3174, 0.5709], ["O", 0.8438, 0.1873, 0.0785], ["O", 0.2088, 0.5799, 0.1543], ["O", 0.1795, 0.6086, 0.9274], ["O", 0.7161, 0.1694, 0.5375], ["Ge", 0.814, 0.3111, 0.0193], ["Ge", 0.1718, 0.3044, 0.069], ["O", 0.6508, 0.6646, 0.2054], ["O", 0.897, 0.0624, 0.2683], ["O", 0.1509, 0.2084, 0.1773], ["O", 0.5498, 0.1326, 0.3863], ["O", 0.4558, 0.5821, 0.5558], ["Ti", 0.4349, 0.3662, 0.2984], ["O", 0.677, 0.9337, 0.0337], ["Ge", 0.3665, 0.8107, 0.1325], ["O", 0.9303, 0.5469, 0.5022], ["Ge", 0.907, 0.9239, 0.258], ["O", 0.3034, 0.4132, 0.513], ["O", 0.4829, 0.8049, 0.5656], ["Ti", 0.1832, 0.2543, 0.8306], ["O", 0.2888, 0.3592, 0.1243], ["O", 0.7025, 0.7555, 0.4073], ["O", 0.5312, 0.2888, 0.2195], ["O", 0.0764, 0.3957, 0.3748], ["O", 0.5843, 0.8799, 0.2536], ["Ge", 0.0166, 0.5239, 0.3875], ["O", 0.7298, 0.5033, 0.8696], ["O", 0.6783, 0.3199, 0.9949], ["Ge", 0.2766, 0.5097, 0.9024], ["O", 0.3528, 0.9554, 0.6761], ["Ge", 0.5975, 0.1759, 0.2589], ["O", 0.521, 0.4028, 0.8674], ["O", 0.4057, 0.4943, 0.2358], ["O", 0.0035, 0.9621, 0.5748], ["O", 0.5041, 0.3979, 0.4192], ["O", 0.944, 0.4272, 0.7069], ["Ge", 0.7765, 0.8628, 0.4572], ["Ge", 0.8432, 0.2089, 0.5639], ["Ge", 0.6318, 0.0757, 0.4781], ["Ge", 0.4376, 0.4446, 0.5344], ["O", 0.9367, 0.8348, 0.7505], ["Ge", 0.9257, 0.7977, 0.0945], ["O", 0.2879, 0.7175, 0.4945], ["O", 0.2308, 0.3632, 0.7295], ["O", 0.3178, 0.8369, 0.2641], ["O", 0.0073, 0.8998, 0.155], ["O", 0.7773, 0.8588, 0.5954], ["O", 0.8432, 0.4122, 0.1115], ["O", 0.9513, 0.5215, 0.2679], ["Ge", 0.4361, 0.9362, 0.5632], ["O", 0.4464, 0.6949, 0.1282], ["O", 0.3702, 0.5322, 0.0017], ["Ge", 0.0459, 0.2798, 0.4495], ["O", 0.583, 0.0846, 0.1566], ["O", 0.4827, 0.3933, 0.6527]]}, "run_times": ["r²SCAN and HSE06 on the channel's crystal in our DFT code (4 atoms): 11 s on 16 vCPUs (Intel Xeon).", "melt, quench and vibrations of the glass with PET-MAD, 6 runs (114 atoms): 1,868 to 2,656 s each on 4 vCPUs (AMD EPYC).", "r²SCAN relaxation of the glass in our DFT code, 6 runs (114 atoms): 169 to 753 s each on 16 vCPUs (AMD EPYC).", "levels of the glass in our DFT code, once with HSE06 and twice with dielectric-dependent PBE0, 6 runs (114 atoms): 479 to 889 s each on 16 vCPUs (AMD EPYC, Intel Xeon).", "melt and quench of the insulator on the channel with PET-MAD, 10 runs (297 atoms): 1,477 to 2,545 s each on 16 vCPUs (AMD EPYC).", "r²SCAN relaxation of the stack in our DFT code, 10 runs (387 atoms): 447 to 1,487 s each on 16 vCPUs (Intel Xeon)."]}